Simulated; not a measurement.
{"formula": "Hf2TiCu2Zn5", "space_group": "P4/mbm", "property": "plasma frequency and Fermi velocity", "method": {"name": "r²SCAN", "program": "The DFT code and BoltzTraP2 26.3.1", "known_error": "In our tests on 28 metals, its plasma frequencies missed the measured ones by 13% in the median and were mostly too high, most of all in the magnets Fe and FeSn, at 1.7 and 2.6 times the measured."}, "notes": ["BoltzTraP2 interpolated the bands from 195 irreducible k-points. The sums over the Fermi surface are at 300 K, without spin–orbit coupling. The plasma frequency is Drude's, unscreened. All electrons are taken to have one mean free path λ, which isn't calculated. Correlations that make electrons heavier are left out.", "These are the figures of the magnetic order that is given, and can change much with that order.", "The remaining notes are on the crystal's structure and ground state.", "r²SCAN can give a metal moments that are too large, or that the real one lacks, and can choose the wrong order."], "caution": "The crystal's structure or ground state is in some doubt; see the notes after the results.", "structure": {"cell": {"a": 8.725, "c": 3.991}, "sites": [["Hf", "4g", 0.1807, 0.6807, 0], ["Ti", "2a", 0, 0, 0], ["Cu", "4g", 0.3856, 0.8856, 0], ["Zn", "2c", 0, 0.5, 0.5], ["Zn", "8j", 0.0565, 0.209, 0.5]], "relaxed_in": "r²SCAN", "starting_structure": "a calculated one from the Alexandria database"}, "values": {"plasma_frequency_eV": 2.27, "rms_fermi_velocity_1e5_m_per_s": 2.98, "resistivity_times_mean_free_path_1e-16_ohm_m2": 29.8, "lowest_plasma_frequency_eV": 2.02, "highest_plasma_frequency_eV": 2.69, "resistivity_times_mean_free_path_along_best_axis_1e-16_ohm_m2": 21.8, "resistivity_times_mean_free_path_along_worst_axis_1e-16_ohm_m2": 36.6, "spin_polarisation_of_current_percent": -8}, "ground_state": {"method": "r²SCAN", "program": "dft", "energy_above_hull_meV_per_atom": 30, "magnetic_order": "ferromagnetic", "kind_of_order_is_decided_in_this_method": false}, "notes_on_the_results": {"notes": ["The plasma frequency is 2.02 eV in the ab plane and 2.69 along c, with a root mean square of 2.27.", "The resistivity times λ is 36.6 × 10⁻¹⁶ Ω m² in the ab plane and 21.8 along c, with a harmonic mean of 29.8.", "The mean plasma frequency is 1.54 eV for the majority spin and 1.67 eV for the minority spin, which add in squares. In these sums the two spins have 0.17 and 0.17 states per eV and atom, with root-mean-square velocities of 2.85 and 3.10 × 10⁵ m/s. With one relaxation time, the current's spin polarisation is 8%, in favour of the minority spin.", "The remaining notes are on the crystal's structure and ground state.", "The magnetic order is undecided, since the lowest states are too close to rank with confidence."]}, "run_times": {"this_property": ["r²SCAN single point with band energies, 5 runs (20 atoms, 384 k-points, spin-polarised): from 44 s (bands at 40 k-points) to 5.4 min (bands at 320 k-points) on 16 vCPUs (Intel Xeon), summing to 13 min.", "BoltzTraP2, band interpolation and Boltzmann transport, 3 runs (20 atoms): from 3 s (17 bands, 40 irreducible k-points) to 4 s (18 bands, 195 irreducible k-points) on 4 vCPUs (Intel Xeon), summing to 11 s.", "Together these used 3.5 vCPU-hours."]}}